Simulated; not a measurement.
{"material": "amorphous SiO₂/largely crystalline HfO₂ with an oxide layer of Sm, at 3.6×10¹⁴ cations/cm²", "family": "thinner and thicker dipole layers between amorphous silica and largely crystalline hafnia", "design": {"dopant": "Sm", "codopant": null, "share": 50, "cations": 4}, "added_cations_1e14_per_cm2": {"Sm": 3.63}, "method": "Learned potentials made this structure. NEP89 quenched the two films, and PET-MAD relaxed them, and then, with every mass set to 25 u, melted the middle of the stack at 5000 K, held it at 3200 K for 4.5 ps, cooled it to 1400 K in 9 ps and then to 100 K, and relaxed it. r²SCAN in our DFT code at 500 eV (PAW, Γ point, dipole correction) then relaxed it for up to 12 steps, towards 0.12 eV/Å. Atoms tagged 0 stayed where the potentials put them, and those tagged 2 moved as one body. The undoped stacks' and crystalline oxides' values were calculated beforehand in our DFT code, with the same PAW files. A threshold shift is the vacuum step of a blank, which is the same stack with a layer of HfO₂, less this stack's. The learned potential is poor for open 4f shells, so it melted Y in place of Sm, and only the DFT relaxation tells the two apart. There Sm is trivalent, with its 4f electrons held in the core, so their levels are left out of the gap. The blank's layer has as many cations as this one. What HSE06 adds to the blank is taken from a blank with eight. No cell was tested for whether bonds still join the silica to the hafnia.", "check_against_measurements": "At this dose the method failed its check. With La, Al and Y, mean shifts from the blank were 0.165 V off, where predicting no shift gives 0.166, though the three came out in the measured order. From the stack with no layer, which wasn't the check's zero, they were 0.05 V off. The measured values were interpolated or scaled from other doses, and the other elements and quantities are unchecked at this one. No measured shift was compared for Sm.", "limits": "There is no silicon channel, gate metal or fixed charge, and the layer was put at the interface by hand. The potentials have no explicit long-range electrostatics. PET-MAD's energies favour large dipoles more than r²SCAN's do, so it probably exaggerates differences between layers. The slab's free faces can set its gap. The melt's height is fixed by an assumed volume for each oxide, which the added thickness mostly repeats.", "note": "This is one small glass. Its step scatters from glass to glass by 0.6 to 1.2 V, depending on the layer, so only the mean of many is a prediction. A state's shares are as our DFT code divides it among the atoms, and another division would give other shares.", "caution": "Some of these results are doubtful; see the notes after them.", "zero_of_the_shifts": "The blank only adds HfO₂ to HfO₂, which should shift nothing, yet its vacuum step lies 0.21 ± 0.05 V from that of the stack with no layer, for an unknown cause. So the zero of these shifts is unsure by about that much, and those from the blank were mostly more negative than the measured ones.", "threshold_shift_of_all_cells_V": {"mean": -0.344, "standard_error": 0.074, "cells": 128, "mean_from_the_stack_with_no_layer": -0.13}, "r2SCAN": {"vacuum_step_hafnia_less_silica_eV": -0.31, "slab_gap_eV": 3.992, "highest_filled_state_shares": {"O": 0.95, "Si": 0.0, "Hf": 0.05, "Sm": 0.0}, "lowest_empty_state_shares": {"O": 0.56, "Si": 0.06, "Hf": 0.33, "Sm": 0.05}, "threshold_shift_V": -0.015, "largest_force_left_eV_per_angstrom": 0.105, "dopants": {"Sm": {"effective_coordination_number": 5.81, "oxygen_bond_angstrom": 2.36, "share_of_its_oxygens_on_Si": 0.25, "share_of_its_oxygens_on_Hf": 0.9}}, "Si_O_Si_bridges": 42, "oxygens_on_one_Si": 12, "O_O_bonds": 0}, "structure_from_the_learned_potentials": {"cell_angstrom": [10.5, 10.5, 28.0], "elements": "O Si O O O O Si O O O Si O O O Si O O Si O Si O Si O O O Si O Si Si O Si Si O O O O Si O O O O O Si O O O O O Si Si Si Si O O O O O O O O Si O O Si Si Si O O Si O Si O Hf O O O Hf Hf Hf O O O Hf Hf O O O Hf Hf O O Hf O O O O Hf O O Hf Hf Hf O O O O O O Hf O Hf O O O O O Hf O Hf Hf O Hf O Hf O O O O O O Hf O Hf O O O O O Hf Hf O O O O Sm O Sm O Sm O O Sm O O", "tags": "1010111101100101101110101000101111011100001000010010101001000001011011002222222111221221121211111221122211222111212121212121212122112212121112111111111111", "positions_angstrom": [[7.34, 4.646, 12.223], [9.276, 6.598, 8.768], [1.938, 0.349, 10.971], [2.996, 5.014, 5.051], [7.069, 2.699, 10.639], [7.738, 0.923, 15.35], [0.435, 6.017, 12.284], [9.431, 10.019, 12.882], [1.563, 6.036, 6.782], [8.472, 6.291, 10.209], [1.735, 1.709, 11.862], [9.256, 2.443, 7.336], [2.486, 1.594, 8.776], [9.722, 1.012, 17.094], [8.118, 1.306, 7.225], [9.173, 1.079, 10.682], [0.877, 7.586, 12.213], [5.619, 5.34, 8.322], [4.373, 0.904, 10.714], [3.104, 0.499, 9.814], [5.095, 6.969, 14.408], [3.418, 9.474, 7.305], [4.116, 4.05, 11.691], [8.483, 7.932, 8.25], [8.344, 2.168, 12.895], [4.455, 5.193, 5.754], [5.246, 6.572, 5.392], [1.819, 4.564, 6.119], [7.182, 3.067, 12.189], [4.248, 5.209, 7.412], [4.151, 3.158, 12.973], [1.304, 4.239, 9.997], [1.349, 5.191, 13.297], [0.314, 5.212, 10.837], [0.328, 7.123, 8.715], [4.925, 8.905, 12.804], [9.416, 1.016, 12.317], [2.677, 5.163, 9.883], [0.644, 3.569, 8.623], [4.739, 2.2, 7.468], [10.146, 8.079, 6.341], [4.772, 8.794, 6.73], [8.723, 10.495, 16.182], [6.522, 4.073, 7.803], [7.016, 1.912, 6.191], [3.622, 9.763, 8.908], [6.17, 6.789, 7.85], [6.871, 0.184, 11.26], [5.922, 2.996, 6.712], [5.887, 7.631, 6.477], [7.602, 1.218, 10.223], [8.675, 8.676, 6.824], [3.831, 3.72, 14.411], [8.685, 10.321, 6.873], [1.671, 2.993, 10.934], [0.257, 4.085, 6.016], [2.465, 3.141, 6.64], [9.315, 6.175, 12.733], [2.119, 8.528, 7.159], [7.323, 1.287, 8.64], [10.026, 3.853, 7.469], [3.101, 0.407, 6.572], [5.366, 3.873, 5.452], [5.305, 7.316, 12.802], [0.922, 7.451, 7.221], [8.001, 6.071, 11.764], [6.815, 7.102, 12.228], [9.201, 5.213, 7.87], [3.999, 5.369, 10.804], [5.322, 5.386, 9.883], [3.167, 1.871, 7.32], [7.318, 8.254, 5.987], [9.7, 2.416, 21.419], [8.345, 9.42, 22.88], [3.094, 5.916, 22.889], [8.345, 5.916, 22.881], [9.713, 5.915, 21.412], [7.043, 4.164, 22.518], [9.713, 9.417, 21.411], [7.652, 6.934, 17.033], [4.668, 0.528, 14.369], [5.734, 2.516, 12.907], [1.798, 7.666, 22.519], [7.05, 7.667, 22.511], [7.166, 4.91, 15.308], [8.286, 0.68, 20.929], [5.895, 2.418, 22.947], [3.529, 1.782, 15.536], [3.604, 7.824, 18.495], [3.037, 4.158, 20.938], [4.312, 2.312, 19.295], [1.79, 0.668, 22.526], [9.05, 5.833, 19.238], [9.797, 9.481, 15.517], [0.83, 4.68, 16.509], [0.353, 7.189, 14.994], [4.511, 4.106, 18.34], [0.642, 2.416, 22.949], [5.566, 4.164, 21.134], [5.241, 0.317, 12.356], [3.11, 0.636, 18.778], [4.46, 5.916, 21.417], [0.317, 4.164, 21.136], [5.905, 5.921, 22.939], [4.36, 9.482, 19.316], [1.596, 2.157, 15.596], [3.049, 7.668, 20.935], [5.564, 0.67, 21.135], [4.448, 2.418, 21.426], [2.586, 7.472, 16.601], [8.562, 0.752, 18.844], [4.182, 5.974, 19.235], [5.906, 9.415, 22.941], [9.604, 2.497, 19.292], [5.575, 7.668, 21.123], [7.935, 9.769, 17.442], [7.043, 0.669, 22.518], [1.915, 9.369, 14.753], [4.46, 9.418, 21.419], [0.319, 8.769, 13.71], [3.086, 2.419, 22.907], [8.616, 7.748, 18.625], [8.287, 4.157, 20.93], [8.179, 3.998, 18.855], [0.653, 5.92, 22.943], [1.798, 2.071, 18.338], [3.094, 9.419, 22.891], [3.599, 0.218, 16.806], [0.316, 0.671, 21.136], [3.035, 0.68, 20.94], [5.916, 6.153, 16.26], [6.39, 4.655, 18.019], [1.792, 4.163, 22.525], [8.337, 2.418, 22.898], [8.978, 3.782, 17.0], [0.327, 7.667, 21.126], [7.219, 2.138, 18.321], [8.3, 7.668, 20.925], [0.99, 8.669, 16.672], [0.47, 2.748, 17.086], [9.48, 9.451, 19.366], [0.652, 9.414, 22.942], [5.047, 7.937, 17.068], [10.206, 7.443, 17.533], [2.313, 5.511, 15.242], [4.174, 6.6, 11.853], [4.116, 9.051, 15.323], [3.092, 1.883, 12.82], [6.975, 2.808, 16.153], [1.952, 9.307, 18.342], [0.4, 1.582, 12.724], [9.353, 5.816, 16.002], [4.14, 5.224, 16.667], [4.811, 2.723, 16.706]]}, "structure_after_r2SCAN": {"cell_angstrom": [10.5, 10.5, 28.0], "elements": "O Si O O O O Si O O O Si O O O Si O O Si O Si O Si O O O Si O Si Si O Si Si O O O O Si O O O O O Si O O O O O Si Si Si Si O O O O O O O O Si O O Si Si Si O O Si O Si O Hf O O O Hf Hf Hf O O O Hf Hf O O O Hf Hf O O Hf O O O O Hf O O Hf Hf Hf O O O O O O Hf O Hf O O O O O Hf O Hf Hf O Hf O Hf O O O O O O Hf O Hf O O O O O Hf Hf O O O O Sm O Sm O Sm O O Sm O O", "tags": "1010111101100101101110101000101111011100001000010010101001000001011011002222222111221221121211111221122211222111212121212121212122112212121112111111111111", "positions_angstrom": [[7.292, 4.684, 12.158], [9.276, 6.598, 8.768], [1.931, 0.358, 10.962], [2.996, 5.014, 5.051], [7.056, 2.721, 10.607], [7.663, 0.676, 15.096], [0.387, 5.985, 12.215], [9.481, 10.065, 12.791], [1.563, 6.036, 6.782], [8.449, 6.309, 10.181], [1.737, 1.735, 11.834], [9.256, 2.443, 7.336], [2.486, 1.594, 8.776], [9.633, 0.886, 16.891], [8.118, 1.306, 7.225], [9.191, 1.161, 10.649], [0.868, 7.532, 12.102], [5.619, 5.34, 8.322], [4.384, 0.908, 10.699], [3.105, 0.5, 9.816], [5.091, 6.887, 14.31], [3.418, 9.474, 7.305], [4.116, 4.067, 11.66], [8.483, 7.932, 8.25], [8.356, 2.236, 12.863], [4.455, 5.193, 5.754], [5.246, 6.572, 5.392], [1.819, 4.564, 6.119], [7.173, 3.105, 12.152], [4.248, 5.209, 7.412], [4.158, 3.16, 12.93], [1.292, 4.248, 9.982], [1.257, 5.077, 13.178], [0.234, 5.185, 10.765], [0.328, 7.123, 8.715], [4.929, 8.91, 12.772], [9.434, 1.076, 12.284], [2.645, 5.197, 9.863], [0.644, 3.569, 8.623], [4.739, 2.2, 7.468], [10.146, 8.079, 6.341], [4.772, 8.794, 6.73], [8.652, 10.336, 16.003], [6.522, 4.073, 7.803], [7.016, 1.912, 6.191], [3.622, 9.763, 8.908], [6.17, 6.789, 7.85], [6.902, 0.208, 11.253], [5.922, 2.996, 6.712], [5.887, 7.631, 6.477], [7.614, 1.245, 10.218], [8.675, 8.676, 6.824], [3.821, 3.703, 14.361], [8.685, 10.321, 6.873], [1.713, 3.007, 10.891], [0.257, 4.085, 6.016], [2.465, 3.141, 6.64], [9.275, 6.19, 12.703], [2.119, 8.528, 7.159], [7.323, 1.287, 8.64], [10.026, 3.853, 7.469], [3.101, 0.407, 6.572], [5.366, 3.873, 5.452], [5.286, 7.315, 12.739], [0.922, 7.451, 7.221], [7.967, 6.098, 11.724], [6.793, 7.146, 12.152], [9.201, 5.213, 7.87], [3.971, 5.383, 10.776], [5.307, 5.39, 9.871], [3.167, 1.871, 7.32], [7.318, 8.254, 5.987], [9.653, 2.282, 21.258], [8.298, 9.286, 22.718], [3.047, 5.782, 22.728], [8.298, 5.781, 22.719], [9.666, 5.781, 21.251], [6.996, 4.029, 22.357], [9.666, 9.283, 21.249], [7.614, 6.823, 16.905], [4.692, 0.585, 14.313], [5.747, 2.543, 12.871], [1.751, 7.531, 22.358], [7.003, 7.532, 22.349], [7.072, 4.817, 15.14], [8.239, 0.546, 20.768], [5.848, 2.284, 22.786], [3.424, 1.735, 15.443], [3.563, 7.7, 18.394], [2.99, 4.024, 20.777], [4.269, 2.166, 19.154], [1.743, 0.534, 22.365], [9.038, 5.69, 19.069], [9.735, 9.309, 15.372], [0.764, 4.59, 16.464], [0.436, 7.142, 14.857], [4.463, 3.988, 18.26], [0.596, 2.282, 22.787], [5.518, 4.029, 20.973], [5.263, 0.323, 12.342], [3.042, 0.526, 18.656], [4.414, 5.782, 21.255], [0.27, 4.029, 20.975], [5.858, 5.787, 22.778], [4.32, 9.368, 19.159], [1.491, 2.11, 15.453], [3.002, 7.534, 20.773], [5.517, 0.536, 20.973], [4.401, 2.283, 21.264], [2.57, 7.448, 16.502], [8.482, 0.62, 18.681], [4.164, 5.865, 19.121], [5.859, 9.28, 22.779], [9.555, 2.357, 19.102], [5.528, 7.534, 20.961], [7.873, 9.64, 17.279], [6.996, 0.535, 22.356], [1.894, 9.376, 14.627], [4.413, 9.284, 21.257], [0.332, 8.745, 13.6], [3.039, 2.285, 22.746], [8.595, 7.609, 18.49], [8.24, 4.023, 20.769], [8.136, 3.874, 18.686], [0.606, 5.786, 22.782], [1.738, 1.96, 18.186], [3.047, 9.285, 22.729], [3.524, 0.164, 16.688], [0.27, 0.536, 20.974], [2.988, 0.546, 20.778], [5.872, 6.021, 16.195], [6.345, 4.543, 17.881], [1.745, 4.029, 22.364], [8.29, 2.284, 22.737], [8.898, 3.644, 16.818], [0.28, 7.533, 20.964], [7.15, 2.014, 18.178], [8.253, 7.534, 20.764], [0.949, 8.604, 16.571], [0.378, 2.647, 16.97], [9.431, 9.33, 19.199], [0.606, 9.279, 22.78], [5.039, 7.801, 17.002], [10.182, 7.345, 17.385], [2.279, 5.456, 15.164], [4.138, 6.638, 11.787], [4.139, 8.989, 15.247], [3.098, 1.887, 12.775], [6.884, 2.635, 15.94], [1.876, 9.224, 18.247], [0.398, 1.673, 12.688], [9.295, 5.72, 15.765], [4.082, 5.154, 16.624], [4.691, 2.653, 16.62]]}, "notes_on_the_results": {"known_limit": "Where our DFT code holds a lanthanide's 4f shell in the core, it uses pslibrary's PAW files with an added f projector. That projector was set by agreement with VASP, so a repeat in VASP isn't wholly independent. "}, "run_times": ["melt and quench of 2 cells with the learned potential PET-MAD, 64 runs (154 atoms): 2,962 to 6,970 s each on 4 vCPUs (AMD EPYC).", "r²SCAN relaxation in our DFT code, 128 runs (154 atoms): 125 to 928 s each on 16 vCPUs (AMD EPYC, Intel Xeon).", "HSE06 single point in our DFT code, 4 runs (154 atoms): 391 to 704 s each on 16 vCPUs (AMD EPYC, Intel Xeon)."]}